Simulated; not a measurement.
{"formula": "Li(H2SeO3)(HSeO3)", "space_group": "Pc", "property": "Pockels effect", "method": {"name": "r²SCAN perturbation theory for χ⁽²⁾, the Raman tensors, the Born charges and the vibrations at Γ, in a clamped cell at 0 K and at low optical frequency", "program": "The DFT code, with our own scripts for combining those by Veithen, Gonze and Ghosez's formula", "known_error": "The error of these figures isn't known, since our tests against measurement counted no such run."}, "notes": ["The groups that contain hydrogen are held in one orientation here. In a real crystal such groups often turn or are disordered, which can average their share of the effect away.", "The remaining notes are on the crystal's structure and ground state.", "The gap in r²SCAN is typically 20 to 30% too narrow, by our tests."], "caution": "Some of these results are doubtful; see the notes after them.", "values": {"largest_r_pm_per_V": null, "largest_n3r_pm_per_V": null, "largest_n3r_over_the_permittivity_along_the_field_pm_per_V": null}, "structure": {"cell": {"a": 5.46, "b": 7.935, "c": 7.137, "beta": 122.91}, "sites": [["Li", "2a", 0, 0.2395, 0], ["H", "2a", 0.0072, 0.392, 0.6063], ["H", "2a", 0.4996, 0.2269, 0.5605], ["H", "2a", 0.9039, 0.1485, 0.3317], ["Se", "2a", 0.33, 0.1008, 0.7752], ["Se", "2a", 0.6149, 0.3935, 0.2282], ["O", "2a", 0.0764, 0.0247, 0.5226], ["O", "2a", 0.171, 0.2724, 0.8038], ["O", "2a", 0.4164, 0.2904, 0.3009], ["O", "2a", 0.5792, 0.2045, 0.7204], ["O", "2a", 0.8094, 0.2291, 0.1973], ["O", "2a", 0.9015, 0.4801, 0.4811]], "relaxed_in": "r²SCAN", "starting_structure": "a measured one, of the deuterated compound, from the Crystallography Open Database"}, "ground_state": {"method": "r²SCAN", "program": "dft", "energy_above_hull_meV_per_atom": 0, "magnetic_order": "none"}, "notes_on_the_results": {"notes": ["This run failed a check, so its figures are only in these notes, as calculated, and aren't given as values. Most of the result comes from the ions, and a proton lies in a short hydrogen bond. Harmonic vibrations describe such a bond poorly, since they leave out the proton's zero-point motion and tunnelling.", "The electrons' response keeps r²SCAN's own gap, which is about 5.0 eV on its k-mesh, though a mesh can miss the band edges. The cell is clamped, as above its acoustic resonances, so the part that a piezoelectric strain adds is left out.", "r in pm/V, with its electrons' and its ions' parts in brackets, and x along a, y along b and z normal to both: r₃₃ = +2.91 (+0.66, +2.26), r₂₁ = +1.08 (+0.07, +1.01), r₅₃ = −1.02 (−0.14, −0.88), r₆₂ = +0.58 (+0.07, +0.52), r₄₂ = −0.57 (−0.11, −0.46), r₁₁ = −0.34 (−0.27, −0.07), and the other independent entries are smaller.", "The largest coefficient for any polarisation of the light and direction of the field is 3.22 pm/V, for light polarised at θ = 16° from z and φ = 180° from x, and a field at θ = 5° from z and φ = 0° from x. The clamped permittivity along that field is 7.94.", "Of that coefficient, taken as positive, the electrons give +0.66 pm/V and the ions +2.56. The ions' largest parts come from the vibrations at 231 cm⁻¹ (+0.64 pm/V, with its kinetic energy 69% on O and 19% on Li), 124 cm⁻¹ (+0.58 pm/V, with 61% on O and 38% on Se) and 804 cm⁻¹ (−0.54 pm/V, with 85% on O and 12% on Se).", "The electrons' refractive index n at low frequency is 1.698 for light polarised along b; 1.723 at θ = 78° from z and φ = 0° from x; 1.753 at θ = 12° from z and φ = 180° from x (x lies along a, and z is normal to a and b). A field E changes the refractive index n by −n³rE/2.", "The product n³r reaches 17.3 pm/V, for about the same light and field as r.", "The ratio of n³r to the clamped permittivity along the field reaches 2.24 pm/V, for light polarised at θ = 16° from z and φ = 180° from x, and a field at θ = 9° from z and φ = 180° from x. There n is 1.753, the clamped permittivity is 7.54, and r is 3.13 pm/V, of which the electrons give +0.67 pm/V and the ions +2.46. The ions' largest parts come from the vibrations at 85 cm⁻¹ (+0.65 pm/V, with its kinetic energy 60% on Se and 39% on O) and 231 cm⁻¹ (+0.62 pm/V, with 69% on O and 19% on Li).", "A proton lies in a short hydrogen bond, which harmonic vibrations describe poorly, so the ions' part is rough."]}, "run_times": {"this_property": ["r²SCAN DFPT Raman tensors and χ⁽²⁾ with their ground state (24 atoms, 18 k-points, 36-point k-mesh for the density and further k-points of its own for the field's response): 37 s on 16 vCPUs (AMD EPYC).", "r²SCAN DFPT Γ-point phonons, permittivity and Born charges with their ground state (24 atoms, 40 k-points, further k-points of its own for the field's response): 51 s on 16 vCPUs (AMD EPYC).", "Together these used 23 vCPU-minutes."]}}